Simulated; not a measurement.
{"material": "amorphous SiO₂/largely crystalline HfO₂ with an oxide layer of 50% B and 50% V", "family": "dipole layers between amorphous silica and largely crystalline hafnia", "design": {"dopant": "B", "codopant": "V", "share": 50}, "added_cations_1e14_per_cm2": {"B": 3.63, "V": 3.63}, "method": "Learned potentials made this structure. NEP89 quenched the two films, and PET-MAD relaxed them, and then, with every mass set to 25 u, melted the middle of the stack at 5000 K, held it at 3200 K for 4.5 ps, cooled it to 1400 K in 9 ps and then to 100 K, and relaxed it. r²SCAN at 500 eV (PAW, Γ point, dipole correction) then relaxed it for up to 12 steps, towards 0.12 eV/Å. Atoms tagged 0 stayed where the potentials put them, and those tagged 2 moved as one body. The undoped stacks' and crystalline oxides' values were calculated beforehand in the DFT code, with the same PAW files. A threshold shift is the vacuum step of a blank, which is the same stack with a layer of HfO₂, less this stack's.", "check_against_measurements": "This method missed its check: for six elements, differences between mean shifts were 0.32 V off, where 0.25 was allowed and predicting no change gives 0.44. That supports a large change's direction, and not its size. The other quantities are unchecked. No measured shift was compared for B. No measured shift was compared for V.", "limits": "There is no silicon channel, gate metal or fixed charge, and the layer was put at the interface by hand. The potentials have no explicit long-range electrostatics. PET-MAD's energies favour large dipoles more than r²SCAN's do, so it probably exaggerates differences between layers. The slab's free faces can set its gap. The melt's height is fixed by an assumed volume for each oxide, which the added thickness mostly repeats.", "note": "This is one small glass. Its step scatters from glass to glass by 0.6 to 1.2 V, depending on the layer, so only the mean of many is a prediction. A state's shares are as the DFT code divides it among the atoms, and another division would give other shares.", "zero_of_the_shifts": "The blank only adds HfO₂ to HfO₂, which should shift nothing, yet its vacuum step lies 0.26 ± 0.05 V from that of the stack with no layer, for an unknown cause. So the zero of these shifts is unsure by about that much, and those from the blank were mostly more negative than the measured ones. This layer's mean shift is negative from the blank and positive from the stack with no layer, so the calculation doesn't show which way it moves a threshold.", "threshold_shift_of_all_cells_V": {"mean": -0.164, "standard_error": 0.074, "cells": 119, "mean_from_the_stack_with_no_layer": 0.111}, "r2SCAN": {"vacuum_step_hafnia_less_silica_eV": -1.276, "slab_gap_eV": 2.335, "highest_filled_state_shares": {"O": 0.95, "Si": 0.0, "Hf": 0.05, "B": 0.0, "V": 0.0}, "lowest_empty_state_shares": {"O": 0.27, "Si": 0.03, "Hf": 0.0, "B": 0.0, "V": 0.7}, "threshold_shift_V": -0.317, "largest_force_left_eV_per_angstrom": 0.085, "dopants": {"B": {"effective_coordination_number": 2.97, "oxygen_bond_angstrom": 1.37, "share_of_its_oxygens_on_Si": 0.42, "share_of_its_oxygens_on_Hf": 0.33}, "V": {"effective_coordination_number": 3.61, "oxygen_bond_angstrom": 1.697, "share_of_its_oxygens_on_Si": 0.19, "share_of_its_oxygens_on_Hf": 0.5}}, "Si_O_Si_bridges": 43, "oxygens_on_one_Si": 10, "O_O_bonds": 0}, "structure_from_the_learned_potentials": {"cell_angstrom": [10.5, 10.5, 29.0], "elements": "O O O Si O Si O Si O O O Si Si O Si O Si O O Si O O O Si Si O O O Si Si O Si O Si O Si O Si O Si O O Si O Si O O O O Si O O O O O O O O O O Si O Si O Si O O O O O Si O O O O O Hf O Hf Hf Hf Hf O O O O Hf O O Hf O O Hf O O Hf O O Hf O O O Hf O O O O Hf O Hf Hf O O O Hf O Hf O Hf O Hf O O Hf O O O O O O O O O O Hf Hf O Hf O Hf O O Hf O B O B O V O O O V O B O O V O V O B O O O O O O", "tags": "000101100101110000010110110111000110101010011011010010101100001101010001111121112211212122222212221121112121221222111212111222212112112122122112111111111111111111111111", "positions_angstrom": [[5.747, 2.725, 7.48], [1.735, 3.892, 5.511], [0.318, 4.396, 7.658], [6.176, 3.092, 9.016], [6.294, 5.914, 7.34], [4.974, 3.992, 11.718], [2.037, 4.104, 9.561], [0.259, 4.372, 6.03], [9.318, 0.576, 5.249], [8.219, 4.644, 12.018], [5.131, 6.697, 5.244], [10.108, 8.279, 11.326], [0.765, 4.946, 9.082], [4.936, 9.781, 16.563], [8.843, 1.992, 5.91], [10.344, 5.91, 5.627], [7.461, 5.685, 8.442], [9.013, 8.357, 5.889], [1.593, 8.544, 7.613], [3.925, 9.671, 12.537], [6.5, 4.325, 5.289], [4.917, 6.815, 10.144], [0.183, 0.421, 12.295], [5.953, 2.95, 5.891], [1.635, 8.015, 9.112], [5.276, 5.493, 12.33], [3.918, 0.04, 8.476], [9.973, 4.755, 10.039], [8.871, 5.578, 10.888], [4.575, 8.094, 9.185], [9.634, 3.344, 5.42], [9.035, 6.769, 6.091], [1.346, 0.962, 8.282], [2.429, 3.108, 10.752], [5.693, 2.76, 12.459], [6.416, 5.857, 5.71], [0.524, 8.675, 10.056], [2.049, 9.017, 6.131], [5.911, 1.569, 9.641], [10.226, 0.905, 8.313], [7.699, 6.266, 9.952], [4.352, 7.884, 7.583], [3.193, 3.701, 6.239], [1.3, 6.453, 9.047], [5.134, 6.989, 11.759], [0.735, 9.336, 5.273], [3.068, 8.396, 9.736], [6.532, 7.88, 11.96], [9.304, 1.963, 7.479], [4.458, 0.82, 9.857], [8.743, 6.346, 7.664], [9.842, 10.011, 7.586], [2.686, 8.99, 16.285], [4.4, 3.028, 5.326], [0.464, 8.675, 12.639], [3.531, 5.275, 6.72], [5.359, 3.995, 10.102], [3.354, 3.854, 11.834], [7.236, 1.981, 5.574], [2.794, 10.474, 6.238], [9.833, 9.723, 5.986], [7.792, 6.409, 5.136], [10.257, 1.662, 11.374], [8.99, 2.391, 12.072], [3.943, 6.858, 6.346], [9.843, 1.153, 9.878], [7.516, 4.09, 8.759], [9.7, 6.759, 11.592], [2.828, 7.73, 5.533], [3.059, 2.506, 7.361], [2.815, 0.906, 7.591], [6.21, 4.619, 16.425], [3.986, 7.696, 18.212], [5.622, 7.984, 20.221], [5.607, 1.928, 15.368], [8.024, 0.48, 14.512], [0.464, 5.55, 23.434], [8.905, 5.59, 19.384], [6.394, 1.238, 13.637], [9.281, 9.128, 18.242], [2.215, 8.214, 22.329], [7.463, 5.55, 23.434], [0.69, 10.257, 17.916], [3.426, 3.389, 15.302], [7.465, 6.802, 21.85], [9.259, 7.948, 20.181], [9.214, 8.213, 22.332], [3.855, 4.986, 18.222], [7.462, 4.078, 22.046], [5.711, 2.963, 22.336], [0.463, 9.329, 22.046], [9.212, 4.402, 23.861], [7.465, 0.298, 23.44], [7.462, 1.552, 21.858], [8.813, 9.835, 16.458], [0.464, 0.297, 23.44], [5.718, 9.651, 23.861], [2.214, 4.4, 23.863], [9.183, 3.87, 18.353], [2.491, 2.599, 20.077], [7.466, 9.331, 22.042], [3.45, 10.19, 18.952], [7.437, 6.911, 19.794], [5.653, 2.765, 20.184], [5.708, 1.594, 23.812], [5.937, 9.022, 9.494], [2.212, 6.842, 23.801], [5.675, 3.991, 18.216], [5.713, 6.845, 23.804], [3.962, 5.55, 23.432], [3.943, 6.448, 19.755], [3.96, 4.077, 22.044], [9.212, 9.649, 23.864], [9.215, 1.592, 23.812], [2.176, 8.796, 18.191], [1.779, 2.344, 17.108], [5.456, 9.137, 18.358], [2.211, 1.59, 23.814], [0.428, 6.425, 19.735], [5.711, 4.404, 23.858], [4.124, 1.373, 19.766], [2.2, 5.361, 20.041], [4.253, 2.444, 17.907], [2.211, 2.96, 22.338], [0.463, 6.802, 21.848], [3.964, 6.803, 21.848], [2.216, 9.648, 23.859], [4.945, 10.344, 13.579], [9.216, 6.843, 23.806], [0.401, 7.694, 18.158], [2.171, 7.86, 20.117], [0.463, 1.55, 21.857], [3.196, 0.64, 15.583], [7.344, 8.227, 18.234], [9.212, 2.962, 22.337], [2.293, 3.822, 18.553], [3.96, 1.551, 21.856], [5.716, 8.214, 22.329], [5.958, 5.525, 19.501], [3.966, 0.297, 23.439], [3.968, 9.33, 22.045], [9.053, 2.906, 20.204], [7.569, 1.553, 19.777], [0.464, 4.077, 22.046], [3.655, 9.916, 16.084], [10.248, 0.876, 15.386], [1.05, 9.92, 12.609], [0.531, 4.717, 18.355], [4.042, 2.126, 16.022], [1.036, 2.638, 11.398], [6.938, 0.091, 11.821], [7.738, 5.984, 14.641], [7.602, 4.568, 15.317], [7.838, 3.289, 13.939], [8.968, 0.208, 15.423], [8.727, 0.058, 19.384], [2.381, 10.09, 12.812], [0.506, 1.22, 16.936], [3.296, 1.905, 10.127], [7.022, 9.201, 10.967], [8.725, 9.023, 10.851], [8.38, 3.459, 12.68], [7.358, 2.855, 18.205], [5.913, 0.309, 19.379], [8.912, 4.416, 16.425], [4.066, 8.026, 12.434], [9.834, 2.0, 17.763], [4.377, 10.306, 11.098]]}, "structure_after_r2SCAN": {"cell_angstrom": [10.5, 10.5, 29.0], "elements": "O O O Si O Si O Si O O O Si Si O Si O Si O O Si O O O Si Si O O O Si Si O Si O Si O Si O Si O Si O O Si O Si O O O O Si O O O O O O O O O O Si O Si O Si O O O O O Si O O O O O Hf O Hf Hf Hf Hf O O O O Hf O O Hf O O Hf O O Hf O O Hf O O O Hf O O O O Hf O Hf Hf O O O Hf O Hf O Hf O Hf O O Hf O O O O O O O O O O Hf Hf O Hf O Hf O O Hf O B O B O V O O O V O B O O V O V O B O O O O O O", "tags": "000101100101110000010110110111000110101010011011010010101100001101010001111121112211212122222212221121112121221222111212111222212112112122122112111111111111111111111111", "positions_angstrom": [[5.747, 2.725, 7.48], [1.735, 3.892, 5.511], [0.318, 4.396, 7.658], [6.165, 3.102, 9.009], [6.294, 5.914, 7.34], [4.941, 4.004, 11.677], [2.024, 4.064, 9.546], [0.259, 4.372, 6.03], [9.318, 0.576, 5.249], [8.197, 4.632, 11.988], [5.131, 6.697, 5.244], [10.09, 8.269, 11.328], [0.773, 4.941, 9.078], [4.677, 9.77, 16.429], [8.843, 1.992, 5.91], [10.344, 5.91, 5.627], [7.461, 5.685, 8.442], [9.013, 8.357, 5.889], [1.593, 8.544, 7.613], [3.894, 9.64, 12.48], [6.5, 4.325, 5.289], [4.901, 6.8, 10.134], [0.154, 0.425, 12.278], [5.953, 2.95, 5.891], [1.644, 8.001, 9.108], [5.27, 5.485, 12.313], [3.918, 0.04, 8.476], [9.98, 4.782, 10.035], [8.865, 5.582, 10.885], [4.578, 8.084, 9.178], [9.634, 3.344, 5.42], [9.035, 6.769, 6.091], [1.346, 0.962, 8.282], [2.4, 3.096, 10.762], [5.653, 2.753, 12.384], [6.416, 5.857, 5.71], [0.528, 8.633, 10.066], [2.049, 9.017, 6.131], [5.897, 1.58, 9.637], [10.226, 0.905, 8.313], [7.693, 6.27, 9.949], [4.352, 7.884, 7.583], [3.193, 3.701, 6.239], [1.344, 6.433, 9.029], [5.12, 6.981, 11.745], [0.735, 9.336, 5.273], [3.073, 8.398, 9.73], [6.505, 7.891, 11.933], [9.304, 1.963, 7.479], [4.45, 0.823, 9.855], [8.743, 6.346, 7.664], [9.842, 10.011, 7.586], [2.407, 9.034, 16.129], [4.4, 3.028, 5.326], [0.416, 8.686, 12.651], [3.531, 5.275, 6.72], [5.323, 4.013, 10.062], [3.325, 3.876, 11.818], [7.236, 1.981, 5.574], [2.794, 10.474, 6.238], [9.833, 9.723, 5.986], [7.792, 6.409, 5.136], [10.226, 1.674, 11.376], [8.951, 2.383, 12.081], [3.943, 6.858, 6.346], [9.838, 1.164, 9.874], [7.516, 4.09, 8.759], [9.673, 6.757, 11.62], [2.828, 7.73, 5.533], [3.059, 2.506, 7.361], [2.815, 0.906, 7.591], [5.895, 4.59, 16.227], [3.716, 7.664, 18.036], [5.356, 7.938, 20.048], [5.463, 1.905, 15.275], [7.939, 0.441, 14.359], [0.196, 5.494, 23.26], [8.661, 5.537, 19.284], [6.308, 1.235, 13.577], [9.029, 9.066, 18.075], [1.947, 8.158, 22.155], [7.195, 5.494, 23.26], [0.43, 10.256, 17.848], [3.246, 3.346, 15.124], [7.197, 6.747, 21.676], [8.992, 7.924, 20.002], [8.945, 8.158, 22.158], [3.587, 4.951, 18.057], [7.194, 4.023, 21.872], [5.443, 2.907, 22.162], [0.195, 9.273, 21.872], [8.944, 4.346, 23.687], [7.197, 0.242, 23.266], [7.193, 1.496, 21.684], [8.699, 9.687, 16.238], [0.196, 0.241, 23.266], [5.45, 9.595, 23.687], [1.946, 4.344, 23.689], [8.932, 3.836, 18.214], [2.229, 2.565, 19.907], [7.198, 9.275, 21.868], [3.182, 10.148, 18.814], [7.181, 6.868, 19.625], [5.384, 2.733, 20.008], [5.44, 1.539, 23.638], [5.963, 8.984, 9.458], [1.944, 6.787, 23.627], [5.405, 3.957, 18.034], [5.445, 6.789, 23.629], [3.694, 5.494, 23.258], [3.681, 6.411, 19.578], [3.692, 4.021, 21.869], [8.943, 9.593, 23.69], [8.947, 1.537, 23.638], [1.918, 8.771, 18.036], [1.537, 2.287, 16.964], [5.202, 9.096, 18.208], [1.943, 1.534, 23.64], [0.169, 6.378, 19.569], [5.443, 4.348, 23.684], [3.857, 1.333, 19.602], [1.941, 5.322, 19.876], [4.003, 2.398, 17.735], [1.943, 2.904, 22.164], [0.195, 6.746, 21.674], [3.696, 6.747, 21.674], [1.948, 9.592, 23.685], [4.892, 10.319, 13.531], [8.948, 6.787, 23.632], [0.154, 7.648, 17.994], [1.913, 7.819, 19.949], [0.195, 1.494, 21.682], [3.008, 0.632, 15.354], [7.082, 8.183, 18.061], [8.943, 2.906, 22.163], [2.032, 3.791, 18.394], [3.692, 1.495, 21.682], [5.448, 8.158, 22.155], [5.707, 5.496, 19.3], [3.698, 0.241, 23.265], [3.7, 9.274, 21.871], [8.805, 2.836, 20.023], [7.283, 1.528, 19.603], [0.195, 4.021, 21.872], [3.413, 9.916, 15.922], [10.176, 0.714, 15.206], [1.019, 9.922, 12.579], [0.274, 4.673, 18.193], [3.857, 2.084, 15.851], [1.004, 2.652, 11.413], [6.899, 0.098, 11.755], [7.407, 6.048, 14.502], [7.34, 4.64, 15.204], [7.74, 3.315, 13.909], [8.883, 0.086, 15.238], [8.418, 0.041, 19.126], [2.357, 10.082, 12.712], [0.274, 1.165, 16.788], [3.274, 1.877, 10.171], [7.019, 9.197, 10.932], [8.725, 9.025, 10.824], [8.324, 3.456, 12.666], [7.099, 2.855, 18.044], [5.638, 0.271, 19.221], [8.601, 4.604, 16.363], [4.03, 7.994, 12.413], [9.523, 1.991, 17.452], [4.396, 10.253, 11.049]]}, "run_times": ["melt and quench of 2 cells with the learned potential PET-MAD, 64 runs (168 atoms): 3,073 to 8,856 s each on 4 vCPUs (AMD EPYC, Intel Xeon).", "r²SCAN relaxation, 128 runs (168 atoms): 133 to 904 s each on 16 vCPUs (AMD EPYC, Intel Xeon).", "HSE06 single point, 4 runs (168 atoms): 426 to 1,150 s each on 16 vCPUs (AMD EPYC, Intel Xeon)."]}